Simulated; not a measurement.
{"formula": "CoIr2", "space_group": "P-3m1", "property": "altermagnetism and spin splitting", "method": {"name": "r²SCAN", "program": "dft", "known_error": "Its classing of a given order agreed with a second analysis for all 137 antiferromagnets in our tests, so it is as sure as the calculated order and structure."}, "notes": ["The values leave out spin–orbit coupling.", "The remaining notes are on the crystal's structure and ground state.", "r²SCAN puts the magnetic metals Cr, Fe and Co too low in energy beside many of their compounds, so one that has been made can seem unstable, most of all where that element is among its competing phases.", "r²SCAN can give a metal moments that are too large, or that the real one lacks, and can choose the wrong order."], "structure": {"cell": {"a": 2.677, "c": 6.416}, "sites": [["Co", "1a", 0, 0, 0], ["Ir", "2d", "1/3", "2/3", 0.3224]], "relaxed_in": "r²SCAN", "starting_structure": "a calculated one from the Alexandria database"}, "values": {"is_altermagnet": false, "largest_spin_moment_within_a_sphere_μB": 2.0}, "ground_state": {"method": "r²SCAN", "program": "dft", "energy_above_hull_meV_per_atom": 38, "magnetic_order": "antiferromagnetic"}, "notes_on_the_results": {"notes": ["In the calculated order, spins are parallel out to 5.35 Å, and opposed in all of the Co–Co pairs at 6.42 Å and in all at 6.95 Å. The real crystal's pattern can be another.", "It isn't an altermagnet, since a translation takes one spin's atoms to the other's, which makes the two spins' bands the same at every k-point. None of the orders that were searched is one."]}}